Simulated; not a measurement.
{"formula": "MgCoO3", "space_group": "P-1", "property": "Bader charges", "method": {"name": "r²SCAN+U (U = 2.3 eV on Co), with Bader's analysis of the density", "program": "our DFT code", "known_error": "In our tests on over 100 crystals, our DFT code's and VASP's mean charges of an element differed by 0.01 e in the median, and by about 0.3 e at most, in perchlorates, where our DFT code's match a calculation with all the electrons."}, "notes": ["A Bader charge is not an oxidation state: in a salt it's usually smaller, and in an alloy it also counts how the atoms share the space.", "Our own script averages the atoms' charges, and gives any maximum of the density on a bond between two like atoms of a non-metal or metalloid to those atoms.", "The remaining notes are on the crystal's structure and ground state.", "In our tests on oxides, the gap in r²SCAN with a U missed measured ones by 0.5 eV on average, and was about as often too wide as too narrow.", "r²SCAN+U can choose the wrong magnetic order, or give one to a crystal that really has none.", "With a U, an order of the d orbitals can distort a crystal far more than it really does."], "caution": "The crystal's structure or ground state is in some doubt; see the notes after the results.", "values": {"mean_charges_e": {"Mg": 1.76, "Co": 1.7, "O": -1.15}, "mean_basin_volumes_Å3": {"Mg": 4.6, "Co": 6.7, "O": 11.9}}, "structure": {"cell": {"a": 4.863, "b": 4.878, "c": 5.303, "alpha": 116.74, "beta": 90.5, "gamma": 119.2}, "sites": [["Mg", "2i", 0.1429, 0.2796, 0.4202], ["Co", "2i", 0.3346, 0.6831, 0.0197], ["O", "2i", 0.0643, 0.7782, 0.2311], ["O", "2i", 0.2821, 0.824, 0.7667], ["O", "2i", 0.4546, 0.513, 0.2303]], "relaxed_in": "r²SCAN+U (U = 2.3 eV on Co)", "starting_structure": "a calculated one from the Materials Project"}, "ground_state": {"method": "r²SCAN+U", "program": "our DFT code", "energy_above_hull_meV_per_atom": 97, "magnetic_order": "antiferromagnetic"}, "notes_on_the_results": {"notes": ["The remaining notes are on the crystal's structure and ground state.", "The crystal's relaxation began in space group R-3 with 10 atoms in the primitive cell, and didn't keep that symmetry.", "Learned potentials relaxed some other structures of this formula and put them higher, and DFT didn't calculate them, so one may still be lower."]}, "run_times": {"this_property": ["Our DFT code, r²SCAN+U single point with Bader charges (10 atoms, 448 k-points, spin-polarised): 70 s on 16 vCPUs (AMD EPYC)."]}}